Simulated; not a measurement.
{"formula": "Ni2PtAl", "space_group": "P4/mmm", "property": "electric field gradients and quadrupole couplings", "method": {"name": "r²SCAN", "program": "our DFT code", "known_error": "These runs use our DFT code's usual PAW data, as the ground state did."}, "notes": ["The gradients are for atoms at rest. Vzz is the tensor's principal value of largest size. A coupling is the size of eQVzz/h, for the isotope's tabulated quadrupole moment Q (Stone, IAEA, INDC(NDS)-0833, 2021).", "Spin–orbit coupling is left out, which can move the gradients at and beside Pt. In our tests it moved some heavy elements' by next to nothing, and Bi's in Bi₂Se₃ by over half.", "We haven't compared a gradient at Pt with measurement, so the known error doesn't cover it.", "The gradients are those of the magnetic state, whose order, uneven filling of the orbitals or slight distortion can give a site a gradient or an asymmetry that the structure's symmetry forbids. Where it makes a site's atoms differ, the largest is given. An NQR line leaves out the hyperfine field of that order, which would split it.", "The remaining notes are on the crystal's structure and ground state.", "r²SCAN can give a metal moments that are too large, or that the real one lacks, and can choose the wrong order."], "caution": "Some of these results are doubtful; see the notes after them.", "values": {"sites": {"Ni": {"Vzz_1e21_V_per_m2": 0.92, "asymmetry": 0.07, "isotope": "61Ni", "quadrupole_coupling_size_MHz": 3.6, "highest_NQR_line_MHz": 1.8}, "Pt": {"Vzz_1e21_V_per_m2": -17.7, "asymmetry": 0.0, "Vzz_axis": "along c"}, "Al": {"Vzz_1e21_V_per_m2": 0.65, "asymmetry": 0.0, "isotope": "27Al", "quadrupole_coupling_size_MHz": 2.31, "highest_NQR_line_MHz": 0.692}}}, "structure": {"cell": {"a": 3.629, "c": 3.74}, "sites": [["Ni", "2e", 0, 0.5, 0.5], ["Pt", "1a", 0, 0, 0], ["Al", "1c", 0.5, 0.5, 0]], "relaxed_in": "r²SCAN", "starting_structure": "a calculated one from the Alexandria database"}, "ground_state": {"method": "r²SCAN", "program": "our DFT code", "energy_above_hull_meV_per_atom": 0, "magnetic_order": "ferromagnetic"}, "notes_on_the_results": {"notes": ["By Löwdin's projections in our DFT code, Pt's d orbitals hold 9.04 electrons, and dxy + dx²−y² − (dxz + dyz)/2 − dz² is −0.02, with z along the axis of Vzz. These counts move charge from anions to cations, so they compare only between sites with like neighbours, and to about 0.03 electron. A positive imbalance makes Vzz more positive, but uneven p orbitals, which aren't counted, often outweigh it.", "The gradient at Pt is what is left of large parts that cancel.", "The gradient at Ni is less sure than the known error says. In our repeats of gradients over 0.3 × 10²¹ V/m² that passed our other checks, our DFT code's and VASP's sizes differed by over a quarter at 17 of 48 sites of Ni, against 4% of the sites of most other elements.", "At Ni and Al, a coarser mesh of k-points may change the gradient by up to a quarter, or by 0.04 × 10²¹ V/m² where it is small."]}, "run_times": {"this_property": ["Our DFT code, r²SCAN single point with electric field gradients (4 atoms, 20,328 k-points, spin-polarised): 56 s on 16 vCPUs (Intel Xeon).", "Our DFT code, r²SCAN single point with electric field gradients on a coarser k-mesh as a check (4 atoms, 7,680 k-points, spin-polarised): 92 s on 4 vCPUs (Intel Xeon).", "Our DFT code, r²SCAN single point (4 atoms, 4,056 k-points, spin-polarised): 81 s on 4 vCPUs (AMD EPYC).", "Together these used 26 vCPU-minutes."]}}